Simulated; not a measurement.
{"material": "amorphous SiO₂/largely crystalline HfO₂ with an oxide layer of 75% Ca and 25% Na", "family": "dipole layers between amorphous silica and largely crystalline hafnia", "design": {"dopant": "Ca", "codopant": "Na", "share": 25}, "added_cations_1e14_per_cm2": {"Ca": 5.44, "Na": 1.81}, "method": "Learned potentials made this structure. NEP89 quenched the two films, and PET-MAD relaxed them, and then, with every mass set to 25 u, melted the middle of the stack at 5000 K, held it at 3200 K for 4.5 ps, cooled it to 1400 K in 9 ps and then to 100 K, and relaxed it. r²SCAN at 500 eV (PAW, Γ point, dipole correction) then relaxed it for up to 12 steps, towards 0.12 eV/Å. Atoms tagged 0 stayed where the potentials put them, and those tagged 2 moved as one body. The undoped stacks' and crystalline oxides' values were calculated beforehand in the DFT code, with the same PAW files. A threshold shift is the vacuum step of a blank, which is the same stack with a layer of HfO₂, less this stack's.", "check_against_measurements": "This method missed its check: for six elements, differences between mean shifts were 0.32 V off, where 0.25 was allowed and predicting no change gives 0.44. That supports a large change's direction, and not its size. The other quantities are unchecked. No measured shift was compared for Ca. No measured shift was compared for Na.", "limits": "There is no silicon channel, gate metal or fixed charge, and the layer was put at the interface by hand. The potentials have no explicit long-range electrostatics. PET-MAD's energies favour large dipoles more than r²SCAN's do, so it probably exaggerates differences between layers. The slab's free faces can set its gap. The melt's height is fixed by an assumed volume for each oxide, which the added thickness mostly repeats.", "note": "This is one small glass. Its step scatters from glass to glass by 0.6 to 1.2 V, depending on the layer, so only the mean of many is a prediction. A state's shares are as the DFT code divides it among the atoms, and another division would give other shares.", "zero_of_the_shifts": "The blank only adds HfO₂ to HfO₂, which should shift nothing, yet its vacuum step lies 0.26 ± 0.05 V from that of the stack with no layer, for an unknown cause. So the zero of these shifts is unsure by about that much, and those from the blank were mostly more negative than the measured ones.", "threshold_shift_of_all_cells_V": {"mean": -1.138, "standard_error": 0.086, "cells": 128, "mean_from_the_stack_with_no_layer": -0.874}, "r2SCAN": {"vacuum_step_hafnia_less_silica_eV": -1.851, "slab_gap_eV": 3.83, "highest_filled_state_shares": {"Si": 0.03, "O": 0.95, "Hf": 0.0, "Ca": 0.01, "Na": 0.0}, "lowest_empty_state_shares": {"Si": 0.0, "O": 0.39, "Hf": 0.61, "Ca": 0.0, "Na": 0.0}, "threshold_shift_V": 0.01, "largest_force_left_eV_per_angstrom": 0.106, "dopants": {"Ca": {"effective_coordination_number": 4.48, "oxygen_bond_angstrom": 2.306, "share_of_its_oxygens_on_Si": 0.81, "share_of_its_oxygens_on_Hf": 0.43}, "Na": {"effective_coordination_number": 4.04, "oxygen_bond_angstrom": 2.29, "share_of_its_oxygens_on_Si": 0.78, "share_of_its_oxygens_on_Hf": 0.56}}, "Si_O_Si_bridges": 40, "oxygens_on_one_Si": 16, "O_O_bonds": 0}, "structure_from_the_learned_potentials": {"cell_angstrom": [10.5, 10.5, 28.0], "elements": "Si O O O O Si Si O O O Si O Si O O Si Si O Si Si O O O O O O O Si O O Si O O O O O O O Si O Si Si O O Si O Si O O O O Si O O O O Si O O O Si O O Si O O Si O O Si Si Si O O O O Hf O O Hf Hf O O O O O Hf O O O O O Hf O O O Hf O O O O O O Hf O O Hf Hf Hf O O O O O Hf O O Hf Hf Hf O O Hf O O Hf O O O O Hf Hf O O Hf O Hf O Hf Hf O Hf Hf O Ca O Ca Ca Na Ca O O O Ca O O Ca O Na", "tags": "111110100100100011010101010011010011110010011010100100100001111001011011112111211211121112121122212211112122121221111112222221212122112222122222111111111111111", "positions_angstrom": [[9.973, 2.062, 11.893], [6.942, 8.995, 12.065], [1.658, 8.839, 11.819], [0.014, 0.514, 11.859], [9.612, 2.603, 13.329], [1.683, 9.349, 5.865], [9.289, 6.618, 9.591], [3.358, 4.165, 8.461], [4.925, 0.256, 5.623], [8.784, 7.665, 10.716], [9.61, 0.079, 6.049], [5.833, 0.377, 8.089], [3.907, 1.505, 11.4], [0.012, 7.313, 8.741], [5.95, 8.423, 5.293], [5.747, 9.278, 8.359], [7.587, 1.982, 9.85], [2.074, 3.82, 13.479], [7.364, 8.308, 6.137], [3.694, 3.923, 13.463], [2.105, 6.207, 7.708], [0.147, 5.234, 12.584], [8.967, 1.576, 5.871], [8.71, 2.348, 10.941], [4.511, 8.769, 7.414], [5.55, 8.972, 9.917], [7.072, 8.589, 7.721], [4.584, 9.181, 5.82], [7.383, 0.368, 10.192], [5.141, 0.47, 11.537], [1.116, 0.447, 8.17], [4.272, 2.704, 12.484], [8.209, 4.13, 6.562], [3.106, 8.949, 5.142], [7.654, 6.464, 12.83], [2.887, 8.91, 15.434], [6.325, 2.913, 10.04], [4.075, 3.927, 15.052], [8.014, 2.541, 6.793], [8.266, 6.064, 8.462], [8.117, 7.855, 12.213], [0.682, 6.831, 7.337], [0.907, 7.991, 6.258], [9.131, 8.599, 13.323], [6.295, 9.994, 10.98], [1.533, 2.036, 8.155], [8.708, 9.433, 14.719], [8.243, 2.182, 8.365], [1.661, 5.236, 10.283], [2.145, 10.183, 7.177], [6.48, 2.259, 6.386], [1.374, 10.317, 11.269], [10.131, 0.107, 7.607], [10.202, 5.732, 6.681], [4.252, 5.25, 12.741], [7.892, 6.78, 5.968], [8.597, 5.654, 6.912], [3.987, 2.076, 7.195], [8.492, 9.428, 5.73], [9.626, 5.196, 10.3], [1.098, 5.034, 13.933], [3.872, 6.256, 9.801], [0.604, 3.03, 11.147], [5.31, 1.259, 6.827], [0.48, 10.253, 5.171], [3.61, 2.094, 9.894], [3.064, 2.584, 8.393], [1.309, 10.372, 9.652], [4.536, 7.968, 13.638], [2.675, 5.5, 9.028], [4.401, 9.136, 14.738], [0.404, 4.617, 11.078], [2.418, 5.616, 16.987], [0.189, 2.782, 18.943], [1.96, 9.229, 21.044], [0.21, 0.21, 19.167], [7.134, 9.454, 17.316], [1.863, 6.446, 14.037], [8.958, 9.229, 21.043], [3.547, 9.444, 17.413], [2.169, 6.624, 18.674], [3.71, 8.903, 22.857], [5.182, 8.479, 16.123], [7.814, 0.249, 14.655], [9.571, 8.264, 18.155], [1.956, 1.256, 20.843], [0.145, 4.183, 17.267], [9.096, 2.9, 17.048], [5.436, 0.096, 17.281], [5.459, 3.977, 21.043], [7.22, 2.643, 18.798], [8.96, 3.981, 21.046], [5.473, 6.478, 18.745], [1.954, 0.342, 17.191], [3.709, 1.21, 22.797], [0.208, 6.462, 22.807], [3.711, 10.342, 21.326], [10.246, 9.696, 15.333], [7.209, 6.461, 22.802], [1.96, 3.981, 21.041], [0.161, 4.673, 15.203], [7.18, 0.077, 19.203], [3.66, 0.1, 19.183], [5.478, 1.489, 18.736], [0.212, 3.651, 22.856], [3.969, 7.818, 18.582], [5.459, 7.756, 22.433], [0.208, 10.344, 21.327], [7.217, 3.994, 17.118], [7.208, 3.651, 22.858], [7.201, 3.761, 15.201], [0.208, 8.904, 22.856], [8.957, 1.257, 20.846], [3.728, 2.642, 18.836], [3.769, 3.929, 17.202], [1.697, 8.342, 17.798], [1.894, 3.08, 17.101], [8.953, 1.592, 18.749], [8.799, 6.613, 18.722], [8.958, 7.757, 22.433], [8.96, 6.508, 20.849], [3.71, 6.461, 22.805], [5.458, 2.505, 22.432], [5.457, 1.256, 20.846], [0.209, 1.211, 22.799], [1.925, 1.652, 18.728], [7.207, 8.902, 22.857], [3.744, 5.277, 19.179], [5.457, 6.504, 20.849], [6.99, 7.788, 18.421], [8.959, 2.506, 22.432], [1.958, 7.758, 22.436], [5.47, 2.734, 17.024], [7.159, 5.318, 19.216], [0.209, 5.096, 21.334], [5.46, 9.227, 21.041], [3.71, 5.094, 21.331], [7.21, 1.21, 22.803], [0.196, 9.666, 17.371], [7.21, 5.093, 21.331], [1.958, 6.508, 20.852], [1.959, 2.506, 22.429], [7.21, 10.344, 21.329], [3.709, 3.652, 22.857], [6.038, 1.732, 14.847], [2.566, 0.765, 11.85], [5.171, 4.559, 10.67], [3.737, 6.454, 15.229], [6.562, 7.035, 14.697], [1.1, 8.556, 13.942], [5.442, 5.389, 17.053], [8.812, 5.423, 17.148], [4.661, 0.15, 14.438], [8.621, 4.559, 13.72], [0.278, 5.606, 18.941], [7.975, 8.413, 15.755], [3.385, 7.237, 11.813], [8.828, 0.215, 17.272], [9.559, 1.614, 15.223]]}, "structure_after_r2SCAN": {"cell_angstrom": [10.5, 10.5, 28.0], "elements": "Si O O O O Si Si O O O Si O Si O O Si Si O Si Si O O O O O O O Si O O Si O O O O O O O Si O Si Si O O Si O Si O O O O Si O O O O Si O O O Si O O Si O O Si O O Si Si Si O O O O Hf O O Hf Hf O O O O O Hf O O O O O Hf O O O Hf O O O O O O Hf O O Hf Hf Hf O O O O O Hf O O Hf Hf Hf O O Hf O O Hf O O O O Hf Hf O O Hf O Hf O Hf Hf O Hf Hf O Ca O Ca Ca Na Ca O O O Ca O O Ca O Na", "tags": "111110100100100011010101010011010011110010011010100100100001111001011011112111211211121112121122212211112122121221111112222221212122112222122222111111111111111", "positions_angstrom": [[10.003, 2.064, 11.859], [6.941, 8.982, 12.045], [1.674, 8.841, 11.775], [0.042, 0.518, 11.853], [9.707, 2.662, 13.283], [1.683, 9.349, 5.865], [9.294, 6.611, 9.569], [3.358, 4.165, 8.461], [4.925, 0.256, 5.623], [8.774, 7.658, 10.672], [9.61, 0.079, 6.049], [5.833, 0.377, 8.089], [3.933, 1.502, 11.375], [0.012, 7.313, 8.741], [5.95, 8.423, 5.293], [5.747, 9.278, 8.359], [7.595, 1.954, 9.846], [2.063, 3.836, 13.345], [7.364, 8.308, 6.137], [3.682, 3.948, 13.362], [2.105, 6.207, 7.708], [0.126, 5.248, 12.501], [8.967, 1.576, 5.871], [8.702, 2.316, 10.955], [4.511, 8.769, 7.414], [5.541, 8.969, 9.914], [7.072, 8.589, 7.721], [4.584, 9.181, 5.82], [7.404, 0.337, 10.164], [5.171, 0.48, 11.512], [1.116, 0.447, 8.17], [4.298, 2.697, 12.46], [8.209, 4.13, 6.562], [3.106, 8.949, 5.142], [7.625, 6.456, 12.76], [2.863, 8.946, 15.272], [6.327, 2.867, 10.067], [4.026, 3.992, 14.95], [8.014, 2.541, 6.793], [8.266, 6.064, 8.462], [8.111, 7.843, 12.156], [0.682, 6.831, 7.337], [0.907, 7.991, 6.258], [9.15, 8.586, 13.223], [6.307, 9.986, 10.964], [1.533, 2.036, 8.155], [8.696, 9.518, 14.543], [8.243, 2.182, 8.365], [1.675, 5.247, 10.279], [2.145, 10.183, 7.177], [6.48, 2.259, 6.386], [1.395, 10.325, 11.253], [10.131, 0.107, 7.607], [10.202, 5.732, 6.681], [4.255, 5.254, 12.623], [7.892, 6.78, 5.968], [8.597, 5.654, 6.912], [3.987, 2.076, 7.195], [8.492, 9.428, 5.73], [9.63, 5.172, 10.237], [1.099, 5.052, 13.823], [3.884, 6.266, 9.758], [0.604, 3.016, 11.051], [5.31, 1.259, 6.827], [0.48, 10.253, 5.171], [3.625, 2.092, 9.877], [3.064, 2.584, 8.393], [1.319, 10.371, 9.642], [4.557, 7.991, 13.512], [2.675, 5.5, 9.028], [4.385, 9.165, 14.595], [0.402, 4.601, 11.019], [2.385, 5.693, 16.83], [0.153, 2.858, 18.795], [1.921, 9.303, 20.864], [0.17, 0.28, 18.991], [7.106, 9.521, 17.178], [1.891, 6.447, 13.908], [8.92, 9.303, 20.862], [3.511, 9.504, 17.241], [2.133, 6.701, 18.497], [3.671, 8.977, 22.677], [5.15, 8.524, 15.999], [7.844, 0.352, 14.382], [9.5, 8.345, 17.964], [1.917, 1.33, 20.662], [0.106, 4.257, 17.13], [9.06, 2.984, 16.897], [5.412, 0.16, 17.124], [5.42, 4.051, 20.862], [7.181, 2.713, 18.639], [8.921, 4.055, 20.866], [5.432, 6.554, 18.565], [1.916, 0.41, 17.012], [3.67, 1.284, 22.617], [0.169, 6.536, 22.627], [3.672, 10.416, 21.146], [10.223, 9.77, 15.181], [7.171, 6.535, 22.622], [1.922, 4.055, 20.861], [0.157, 4.729, 15.093], [7.153, 0.148, 19.037], [3.615, 0.167, 19.005], [5.441, 1.559, 18.563], [0.173, 3.725, 22.676], [3.917, 7.886, 18.426], [5.42, 7.83, 22.252], [0.169, 10.418, 21.147], [7.174, 4.057, 16.951], [7.169, 3.725, 22.678], [7.16, 3.799, 15.045], [0.17, 8.978, 22.676], [8.918, 1.331, 20.666], [3.692, 2.703, 18.688], [3.726, 3.995, 17.07], [1.646, 8.41, 17.627], [1.856, 3.151, 16.963], [8.916, 1.673, 18.577], [8.753, 6.685, 18.542], [8.92, 7.831, 22.253], [8.922, 6.582, 20.668], [3.672, 6.535, 22.624], [5.42, 2.579, 22.252], [5.418, 1.33, 20.666], [0.17, 1.285, 22.619], [1.889, 1.715, 18.552], [7.168, 8.976, 22.677], [3.714, 5.342, 19.002], [5.418, 6.578, 20.669], [6.952, 7.85, 18.26], [8.92, 2.58, 22.252], [1.919, 7.832, 22.256], [5.431, 2.804, 16.874], [7.113, 5.386, 19.034], [0.171, 5.17, 21.153], [5.421, 9.301, 20.86], [3.671, 5.168, 21.151], [7.171, 1.284, 22.623], [0.157, 9.737, 17.208], [7.171, 5.167, 21.151], [1.919, 6.582, 20.672], [1.92, 2.58, 22.248], [7.172, 10.418, 21.149], [3.67, 3.726, 22.676], [6.025, 1.775, 14.642], [2.594, 0.762, 11.827], [5.181, 4.563, 10.577], [3.762, 6.477, 15.09], [6.567, 7.068, 14.622], [1.057, 8.534, 13.86], [5.412, 5.475, 16.869], [8.764, 5.509, 16.965], [4.648, 0.175, 14.315], [8.611, 4.567, 13.599], [0.234, 5.686, 18.77], [7.924, 8.54, 15.587], [3.38, 7.264, 11.723], [8.786, 0.312, 17.091], [9.57, 1.646, 15.126]]}, "run_times": ["melt and quench of 2 cells with the learned potential PET-MAD, 64 runs (159 atoms): 2,047 to 5,089 s each on 4 vCPUs (AMD EPYC, Intel Xeon).", "r²SCAN relaxation, 128 runs (159 atoms): 94 to 1,174 s each on 16 vCPUs (AMD EPYC, Intel Xeon).", "HSE06 single point, 4 runs (159 atoms): 416 to 817 s each on 16 vCPUs (AMD EPYC, Intel Xeon)."]}